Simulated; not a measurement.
{"formula": "Y5Rh4In", "space_group": "P4/mmm", "property": "electric field gradients and quadrupole couplings", "method": {"name": "r²SCAN", "program": "dft", "known_error": "In our tests on 74 crystals, 83 quadrupole couplings of various elements lay typically 10% from the measured ones, and within 25% four times in five, though small ones can be far off."}, "notes": ["The gradients are for atoms at rest. Vzz is the tensor's principal value of largest size. A coupling is the size of eQVzz/h, for the isotope's tabulated quadrupole moment Q (Stone, IAEA, INDC(NDS)-0833, 2021). A site's number counts its element's sites in the structure's order.", "Spin–orbit coupling is left out, which can move the gradients at and beside In. In our tests it moved some heavy elements' by next to nothing, and Bi's in Bi₂Se₃ by over half."], "caution": "Some of these results are doubtful; see the notes after them.", "structure": {"cell": {"a": 3.402, "c": 18.396}, "sites": [["Y", "1a", 0, 0, 0], ["Y", "2g", 0, 0, 0.1878], ["Y", "2g", 0, 0, 0.3749], ["Rh", "2h", 0.5, 0.5, 0.0939], ["Rh", "2h", 0.5, 0.5, 0.2831], ["In", "1d", 0.5, 0.5, 0.5]], "relaxed_in": "r²SCAN", "starting_structure": "a calculated one from the Alexandria database"}, "values": {"sites": {"Y1": {"Vzz_1e21_V_per_m2": -1.32, "asymmetry": 0.0}, "Y2": {"Vzz_1e21_V_per_m2": -1.94, "asymmetry": 0.0}, "Y3": {"Vzz_1e21_V_per_m2": -0.01}, "Rh1": {"Vzz_1e21_V_per_m2": 1.07, "asymmetry": 0.0}, "Rh2": {"Vzz_1e21_V_per_m2": 1.43, "asymmetry": 0.0}, "In": {"Vzz_1e21_V_per_m2": -9.66, "asymmetry": 0.0, "Vzz_axis": "along c", "isotope": "115In", "quadrupole_coupling_size_MHz": 180, "highest_NQR_line_MHz": 30.1}}}, "ground_state": {"method": "r²SCAN", "program": "dft", "energy_above_hull_meV_per_atom": 18, "magnetic_order": "none"}, "notes_on_the_results": {"notes": ["By Löwdin's projections, In's p orbital along the axis of Vzz holds 0.93 electrons, and the two across it 0.73 each on average. These counts move charge from anions to cations, so they compare only between sites with like neighbours, and to about 0.03 electron. In our tests such counts followed large changes of a gradient, but not always those of about 10%.", "At Y1, Y2, Y3, Rh1 and Rh2, a coarser mesh of k-points may change the gradient by up to a quarter, or by 0.04 × 10²¹ V/m² where it is small.", "At Y3 the asymmetry comes out as 0.00. Only Vzz is given as a value, and it shows only that the gradient is near zero, since in a metal so small a one may be mostly the k-mesh's noise."]}, "run_times": {"this_property": ["r²SCAN single point with electric field gradients, 2 runs (10 atoms): 12 s (900 k-points) and 18 s (1,944 k-points) on 16 vCPUs (AMD EPYC).", "r²SCAN single point (10 atoms, 484 k-points): 38 s on 4 vCPUs (AMD EPYC).", "Together these used 11 vCPU-minutes."]}}